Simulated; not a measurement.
{"formula": "Y3Zr2TaN6", "space_group": "C2/m", "property": "orbital make-up of the electronic states", "method": {"name": "r²SCAN, with Löwdin's projections of the states", "program": "our DFT code", "known_error": "In our tests on 61 crystals, our DFT code and VASP agreed within 0.05 eV on a centre and 1 point on a share nine times in ten, but another choice of orbitals often changes a share by 10 to 60% of itself, and typically moves a centre by 0.1 eV, or by 0.3 for an early metal's d and 0.7 for a metal's p."}, "notes": ["Our DFT code projects the states on free atoms' orbitals, made orthogonal by Löwdin's method, and our own script averages over energy, so counts and shares are approximate.", "A shell's centre is the mean energy of the middle 80% of its filled states, over all its element's atoms, and its marks are the means around their 10% and 90% points. Its count includes its share of the bonds, so a formally empty shell has one too.", "What a shell has below the lowest energy that is counted, as in the 2s bands of N, O and F, is left out, so its count can be short.", "Energies are from the Fermi level, and states are counted down to −12 eV. A shell may have gaps between its marks, so its centre is a mean and needn't be a level. Weight in a distant band can pull a mark far out, and the centre too.", "Densities of states are of both spins, and are converged to about 5%, except beside narrow peaks and in dips. Those at the Fermi level are averaged over about 0.1 eV, so beside a steep edge they take in its tail.", "The rest of the states lies in shells that aren't named, such as most elements' outer s, or in no orbital, as between the atoms. Most metals' empty p shells aren't projected on, so their neighbours' counts and shares take in part of that weight.", "The d shell of Y is wide enough to take in part of the neighbours' states, so its weight in the filled states and at the Fermi level can be too high.", "These states are calculated without spin–orbit coupling, which would split Ta 5d."], "structure": {"cell": {"a": 5.7, "b": 9.87, "c": 5.778, "beta": 109.22}, "sites": [["Y", "2a", 0, 0, 0], ["Y", "4g", 0, 0.3326, 0], ["Zr", "4h", 0, 0.1668, 0.5], ["Ta", "2d", 0, 0.5, 0.5], ["N", "4i", 0.2508, 0, 0.7283], ["N", "8j", 0.2379, 0.3373, 0.726]], "relaxed_in": "r²SCAN", "starting_structure": "a calculated one from the Alexandria database"}, "values": {"filled_shells": {"Y 4d": {"electrons_per_atom": 1.7, "centre_eV": -4.0, "lower_mark_eV": -6.3, "upper_mark_eV": -0.6}, "Zr 4d": {"electrons_per_atom": 2.3, "centre_eV": -4.26, "lower_mark_eV": -6.3, "upper_mark_eV": -0.6}, "Ta 5d": {"electrons_per_atom": 3.0, "centre_eV": -4.43, "lower_mark_eV": -6.3, "upper_mark_eV": -0.5}, "N 2p": {"electrons_per_atom": 4.1, "centre_eV": -4.78, "lower_mark_eV": -6.3, "upper_mark_eV": -3.4}}, "states_at_the_fermi_level_per_eV_per_atom": 0.27, "mean_states_per_eV_per_atom_in_ranges_from_the_fermi_level": {"−1.5 to 0 eV": 0.19, "−0.3 to 0 eV": 0.26, "0 to 0.3 eV": 0.29, "0 to 1.5 eV": 0.35}, "shares_at_the_fermi_level_percent": {"Zr 4d": 29, "Ta 5d": 25, "Y 4d": 24, "N 2p": 18, "the rest": 4}, "states_at_the_fermi_level_per_eV_per_atom_of_its_element": {"Y 4d": 0.26, "Zr 4d": 0.46, "Ta 5d": 0.81, "N 2p": 0.095}}, "ground_state": {"method": "r²SCAN", "program": "our DFT code", "energy_above_hull_meV_per_atom": 45, "magnetic_order": "none"}, "notes_on_the_results": {"notes": ["Within 1.5 eV of the Fermi level the density of states, per eV and atom and averaged over about 0.1 eV, is highest (0.41) at +1.15 eV. Within 1.5 eV of the Fermi level it is lowest (0.098) at the lower end of that range."]}, "run_times": {"this_property": ["Our DFT code, r²SCAN single point with density of states (12 atoms, 448 k-points, 2,352-point k-mesh for the density of states): 35 s on 16 vCPUs (AMD EPYC)."]}}